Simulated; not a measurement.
{"formula": "Fe2Co3Ni4", "space_group": "C2/m", "property": "relaxed structure and formation energy", "method": {"name": "r²SCAN", "program": "dft", "known_error": "On magnetic metals in our tests, it missed measured formation enthalpies by 0.08 eV per atom and volumes by 2% on average. Its competing phases and elements may have used any of our builds. Put on one zero, their energies agreed within 0.13 meV per atom in nine of ten, but about one magnetic run in fifty ended in another state."}, "notes": ["A learned potential took the relaxation's first steps, and DFT finished it. No distortion of lower symmetry was looked for, except any that an order of spins or orbitals brings, so the crystal may be unstable against one.", "The hull is built from a list of measured and predicted phases of these elements, in the same method. Most of those were relaxed by a learned potential and then loosely by DFT, which in a few left the potential's cell as it was.", "In our tests the cohesive energies of 22 transition metals missed by 0.4 eV per atom on average, and a compound carries its elements' errors in proportion.", "The states at the Fermi level are averaged over about 0.1 eV.", "A label such as Co1 counts that element's sites, in the structure's order.", "The formation energy is relative to ferromagnetic bcc Fe, ferromagnetic fcc Co (lower in r²SCAN than its usual form) and ferromagnetic fcc Ni.", "Our list of phases has no other structure of this formula, so none was compared.", "r²SCAN puts the magnetic metals Cr, Fe and Co too low in energy beside many of their compounds, so one that has been made can seem unstable, most of all where that element is among its competing phases. In our tests, the formation energies of CoSb, Co₂P, Zr₂Co, HfCo₂, FeGe, FeSi and Cr₃Si lay about 0.1 to 0.2 eV per atom above measured ones, but those of Pt's alloys with Cr or Fe (CrPt₃, FePt, FePt₃ and Fe₃Pt) lay about as far below.", "r²SCAN can give a metal moments that are too large, or that the real one lacks, and can choose the wrong order."], "values": {"formation_energy_eV_per_atom": -0.046, "energy_above_hull_meV_per_atom": 68, "cohesive_energy_eV_per_atom": 4.73, "band_gap_eV": 0.0, "states_at_fermi_level_per_eV_per_atom": 0.6, "unenhanced_sommerfeld_coefficient_mJ_per_K2_per_mol_of_atoms": 1.42, "density_g_per_cm3": 8.84, "volume_Å3_per_atom": 10.92, "magnetic_order": "ferromagnetic", "kind_of_order_is_decided_in_this_method": true, "net_moment_μB_per_formula_unit": 13.98, "dimensions_of_bonding": 3, "is_polar": false, "nearest_neighbours_Å": {"Co–Ni": 2.43, "Fe–Co": 2.44}, "neighbours": {"Fe": "6 Co (2 at 2.44, 2 at 2.50 and 2 at 2.51 Å), 5 Ni at 2.45 to 2.58 Å and 1 Fe at 2.61 Å [cuboctahedron]", "Co1": "4 Fe at 2.44 Å, 6 Ni (4 at 2.47 and 2 at 2.56 Å) and 2 Co at 2.56 Å [cuboctahedron]", "Co2": "6 Ni at 2.43 to 2.55 Å, 4 Fe (2 at 2.50 and 2 at 2.51 Å) and 2 Co at 2.56 and 2.69 Å [cuboctahedron]", "Ni1": "4 Co (2 at 2.43, 1 at 2.55 and 1 at 2.56 Å), 5 Ni (2 at 2.45, 2 at 2.47 and 1 at 2.55 Å) and 3 Fe (2 at 2.45 and 1 at 2.58 Å) [cuboctahedron]", "Ni2": "5 Co (2 at 2.44, 2 at 2.47 and 1 at 2.50 Å), 5 Ni (2 at 2.45, 2 at 2.46 and 1 at 2.55 Å) and 2 Fe at 2.52 and 2.57 Å [cuboctahedron]"}, "lowest_mixture_of_other_formulas": [{"formula": "FeNi3", "space_group": "Pm-3m", "share_of_atoms": 0.489, "formation_energy_eV_per_atom": -0.13, "structure_is_from": "the Materials Project"}, {"formula": "Co3Ni", "space_group": "P6_3/mmc", "share_of_atoms": 0.311, "formation_energy_eV_per_atom": -0.021, "structure_is_from": "the Materials Project"}, {"formula": "FeCo", "space_group": "Pm-3m", "share_of_atoms": 0.2, "formation_energy_eV_per_atom": -0.219, "structure_is_from": "the Materials Project"}], "energy_above_that_mixture_meV_per_atom": 68}, "structure": {"cell": {"a": 10.877, "b": 3.337, "c": 5.7, "beta": 108.19}, "sites": [["Fe", "4i", 0.4439, 0, 0.6712], ["Co", "2a", 0, 0, 0], ["Co", "4i", 0.1168, 0, 0.6731], ["Ni", "4i", 0.2222, 0, 0.3323], ["Ni", "4i", 0.3327, 0, 0.999]], "relaxed_in": "r²SCAN", "before_relaxation": {"source": "a calculated one from the Alexandria database", "space_group": "C2/m", "cell": {"a": 10.697, "b": 3.497, "c": 5.612, "beta": 108.22}, "sites": [["Fe", "4i", 0.4442, 0, 0.6713], ["Co", "2a", 0, 0, 0], ["Co", "4i", 0.1118, 0, 0.6698], ["Ni", "4i", 0.2224, 0, 0.3342], ["Ni", "4i", 0.3328, 0, 0.9984]]}}, "run_times": {"relaxation_and_ground_state": ["The learned potential PET-OMat, first guess at the structure, which DFT may not use (9 atoms): 17 s on 4 vCPUs (AMD EPYC).", "r²SCAN single point, 2 runs (9 atoms): 15 s (108 k-points, spin-polarised) and 17 s (525 k-points, light settings) on 4 vCPUs (AMD EPYC).", "r²SCAN single point, 34 runs (spin-polarised): from 10 s (9 atoms, 512 k-points, light settings) to 69 s (36 atoms, 144 k-points, light settings) on 16 vCPUs, summing to 16 min.", "r²SCAN relaxation, 5 runs (spin-polarised): from 17 s (18 atoms, 210 k-points, 2 steps) to 53 s (18 atoms, 210 k-points, 9 steps) on 16 vCPUs, summing to 3.0 min.", "r²SCAN single point with band energies, 2 runs (9 atoms, 972 k-points, bands at 293 k-points, spin-polarised): 29 to 34 s each on 16 vCPUs (AMD EPYC).", "Together these used 5.3 vCPU-hours."]}}